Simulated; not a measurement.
{"formula": "UAu2In", "space_group": "Fm-3m", "property": "surface energy and work function", "of": {"face": "(1 1 0)", "termination": "UAu2In, with UAu2In at 2.47 Å beneath it as cut"}, "method": {"name": "r²SCAN on a slab", "program": "dft", "known_error": "In our r²SCAN tests on four faces of Fe and Ni, work functions were 0.25 to 1.0 eV too low, and Fe's mean surface energy matched measurement; other magnets' are untested."}, "notes": ["The slab was started in the crystal's magnetic order, and no other was tried at the face.", "Its f electrons can settle in other orbitals than the crystal's, which isn't checked directly. In our tests that moved a metal's surface energy by about 0.1 J/m², and made an oxide's far too high.", "The surface stress is rough: in our test on one face of a metal, it went from 0.8 to 1.9 N/m with the mesh and the thickness.", "The moments are sizes, for each element's outermost atoms, however deep those lie. Each is within a sphere whose radius is about 0.4 of its atom's shortest bond, so a change in that bond at the face changes the value by that alone.", "The cut breaks 11.3 Au–Au (3.50 Å), 11.3 Au–In (3.05 Å), 11.3 U–Au (3.05 Å) and 11.3 U–In (3.50 Å) bonds per nm², for the two new faces together.", "The slab is bare and stoichiometric. A learned potential (PET-OMat) chose its cut and starting positions, from which r²SCAN relaxed it. A reconstruction may have been missed, and no other thickness was tried.", "The values leave out spin–orbit coupling.", "The remaining notes are on the crystal's structure and ground state.", "A partly filled 5f shell has several states in r²SCAN, and a calculation can end in one that is up to 0.1 eV per atom above the lowest, with another gap and another ranking of the magnetic orders. In our tests, r²SCAN's volumes for metals with moments on uranium ran from 4% too small to 7% too large.", "DFT can miss strong correlation in the 5f bands of uranium, so the real states at the Fermi level may be quite different.", "r²SCAN can give a metal moments that are too large, or that the real one lacks, and can choose the wrong order."], "caution": "Some of these results are doubtful; see the notes after them.", "structure": {"cell": {"a": 7.054}, "sites": [["U", "4a", 0, 0, 0], ["Au", "8c", 0.25, 0.25, 0.25], ["In", "4b", 0.5, 0.5, 0.5]], "relaxed_in": "r²SCAN", "starting_structure": "a measured one from the Crystallography Open Database", "slab": {"atoms": 24, "thickness_A": 14.8, "surface_cell": {"a": 4.94, "b": 7.18, "gamma": 90.0}}}, "values": {"surface_energy_J_per_m2": 1.12, "work_function_eV": 3.7, "tensile_surface_stress_averaged_over_directions_N_per_m": 1.7, "outer_atoms_move_out_from_slab_middle_A": {"Au": 0.04, "In": 0.0, "U": -0.02}, "moment_within_spheres_of_topmost_atoms_μB": {"U": 2.67}, "their_moment_within_spheres_in_the_crystal_μB": {"U": 2.48}}, "ground_state": {"method": "r²SCAN", "program": "dft", "energy_above_hull_meV_per_atom": 0, "magnetic_order": "antiferromagnetic"}, "notes_on_the_results": {"notes": ["Those differ slightly, which adds to the error of any difference between the runs, and can by itself fail a check.", "The remaining notes are on the crystal's structure and ground state.", "The ground state's moments on uranium are the spins alone, without the orbital moments that spin–orbit coupling brings. The real moments on uranium, and their order, may be quite different, and in many such metals they vanish.", "In its magnetic order, a distortion strains the crystal by up to 1.8%, which is averaged out in the structure that is given.", "Spin–orbit coupling takes the ground state's density of states at the Fermi level from 0.58 to 0.69 per eV per atom."]}, "run_times": {"this_property": ["The learned potential PET-OMat, first guess at the structure, which DFT may not use (8 atoms): 9 s on 4 vCPUs (AMD EPYC).", "The learned potential PET-OMat, screening and relaxations of candidate slabs, 3 runs (at most 96 atoms): from 36 s (1 face) to 84 s (8 faces) on 16 vCPUs, summing to 2.6 min.", "r²SCAN relaxation in a fixed cell, 3 runs (spin-polarised, cell with vacuum, 4 steps): from 5.2 min (16 atoms, 64 k-points) to 22 min (24 atoms, 40 k-points) on 16 vCPUs (AMD EPYC), summing to 47 min.", "r²SCAN single point, 5 runs (spin-polarised): from 36 s (8 atoms, 1,232 k-points) to 5.0 min (24 atoms, 77 k-points, cell with vacuum) on 16 vCPUs (AMD EPYC), summing to 12 min.", "r²SCAN single point, 3 runs (spin-polarised): from 41 s (8 atoms, 1,210 k-points) to 27 min (24 atoms, 77 k-points, cell with vacuum) on 16 vCPUs (AMD EPYC), summing to 30 min.", "r²SCAN relaxation in a fixed cell, 2 runs (spin-polarised, cell with vacuum, 5 steps): 66 s (16 atoms, 64 k-points) and 6.9 min (24 atoms, 40 k-points) on 16 vCPUs (AMD EPYC).", "Together these used 27 vCPU-hours.", "These runs were for 5 cuts of its faces together."]}}